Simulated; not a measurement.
{"formula": "LaFe2B6", "space_group": "Immm", "property": "electric field gradients and quadrupole couplings", "method": {"name": "r²SCAN", "program": "dft", "known_error": "In our tests on 74 crystals, none a known magnet or with a U, 83 quadrupole couplings lay typically 10% from the measured ones, but small ones can be far off, and in four salts with nearly degenerate d orbitals Fe's Mössbauer splittings were mostly 1.6 to 3 times too large."}, "notes": ["The gradients are for atoms at rest. Vzz is the tensor's principal value of largest size. A coupling is the size of eQVzz/h, for the isotope's tabulated quadrupole moment Q (Stone, IAEA, INDC(NDS)-0833, 2021). A site's number counts its element's sites in the structure's order.", "The remaining notes are on the crystal's structure and ground state.", "r²SCAN puts the magnetic metals Cr, Fe and Co too low in energy beside many of their compounds, so one that has been made can seem unstable, most of all where that element is among its competing phases.", "r²SCAN can give a metal moments that are too large, or that the real one lacks, and can choose the wrong order."], "caution": "Some of these results are doubtful; see the notes after them.", "values": {"sites": {"La": {"Vzz_1e21_V_per_m2": 16.7, "asymmetry": 0.26, "isotope": "139La", "quadrupole_coupling_size_MHz": 83.3, "highest_NQR_line_MHz": 17.7}, "Fe": {"Vzz_1e21_V_per_m2": -4.65, "asymmetry": 0.91}, "B1": {"Vzz_1e21_V_per_m2": 0.94, "asymmetry": 0.13, "Vzz_axis": "along a", "isotope": "11B", "quadrupole_coupling_size_MHz": 0.92, "highest_NQR_line_MHz": 0.461}, "B2": {"Vzz_1e21_V_per_m2": 0.71, "asymmetry": 0.54, "isotope": "11B", "quadrupole_coupling_size_MHz": 0.7, "highest_NQR_line_MHz": 0.366}}}, "structure": {"cell": {"a": 3.129, "b": 6.533, "c": 8.307}, "sites": [["La", "2a", 0, 0, 0], ["Fe", "4j", 0.5, 0, 0.3424], ["B", "4h", 0, 0.1384, 0.5], ["B", "8l", 0, 0.2335, 0.3037]], "relaxed_in": "r²SCAN", "starting_structure": "a calculated one from the Alexandria database"}, "ground_state": {"method": "r²SCAN", "program": "dft", "energy_above_hull_meV_per_atom": 97, "magnetic_order": "antiferromagnetic"}, "notes_on_the_results": {"notes": ["By Löwdin's projections, B1's p orbital along the axis of Vzz holds 0.85 electrons, and the two across it 0.89 each on average; B2's p orbital along the axis of Vzz holds 0.82 electrons, and the two across it 0.88 each on average. These counts move charge from anions to cations, so they compare only between sites with like neighbours, and to about 0.03 electron. In our tests an imbalance of under 0.2 electron followed the gradient poorly.", "At La and Fe, a coarser mesh of k-points may change the gradient by up to a quarter, or by 0.04 × 10²¹ V/m² where it is small.", "The gradients are those of the magnetic state, whose order, uneven filling of the orbitals or slight distortion can give a site a gradient or an asymmetry that the structure's symmetry forbids. Where it makes a site's atoms differ, the largest is given. Vzz runs from +0.66 to +0.71 at B2. An NQR line leaves out the hyperfine field of that order, which would split it.", "Where the asymmetry is near 1, Vzz's sign and axis say little.", "The remaining notes are on the crystal's structure and ground state.", "In its magnetic order, a distortion shifts atoms by up to 0.02 Å, which is averaged out in the structure that is given."]}, "run_times": {"this_property": ["r²SCAN single point with electric field gradients, 2 runs (18 atoms, spin-polarised): 36 s (540 k-points) and 67 s (1,152 k-points) on 16 vCPUs (AMD EPYC).", "r²SCAN single point (18 atoms, 540 k-points, spin-polarised): 39 s on 16 vCPUs (AMD EPYC).", "Together these used 38 vCPU-minutes."]}}